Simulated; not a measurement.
{"what": "The least recoil energy that knocks Cu off a surface, as in sputtering and in the ion step of plasma atomic layer etching", "surface": "bare Cu(111), then modified (added Cl: 6 in the cell, or 9.1 per nm²)", "kick": "It's given to the Cu atom, along the outward normal.", "series": "Other records change the material, its ending, the modifier, its coverage, the kicked atoms or the angle.", "method": "Born–Oppenheimer molecular dynamics in plane-wave PAW DFT, with r²SCAN in VASP, a cutoff of 400 eV and no dipole correction. It has a shifted 2×2 mesh, Gaussian smearing of 0.2 eV, whose free energy it follows, and the PAW files Cl and Cu.", "search": "The kicked atoms are given one common velocity, and the rest start still, at 0 K. Velocity Verlet moves them on VASP's forces, with no thermostat and a time step that keeps each move under about 0.1 Å. As bonds stretch, the electrons are solved again from spin-polarised starts, and a lower state is taken. A trial near the threshold then goes back to about where that state became the lower. The energy that it still gains is added to the outward motion of the kicked atoms and their ligands. A trial ends once the leading atom has turned back, or has come clear, with whatever it carries, by 2.5 Å more than the covalent radii's sum and at least 4 Å, or by 0.8 Å less once it's over the whole slab and pulled by under 0.2 eV/Å. One that does neither in 1.6 ps or 700 steps, or that nears the slab's next image, counts as not leaving. One that is clear counts as leaving if it has energy to spare. That is its kinetic energy along the normal, less the binding that remains and the numerical drift of the total energy, of which a hot molecule, or one with atoms that weren't kicked, is charged only its rise's share. The binding comes from the slab and the fragment calculated apart, each neutral and as it stands. Kicks are tried until one that takes it off and one that doesn't lie within 6%. That assumes that a stronger kick never does less, which can fail where the atom runs into others or can take them with it. Where that seemed likely, a weaker kick was tried too.", "limits": "This is one site and one direction, and counts only the first flight. What leaves is taken to be neutral, and the electrons stay in their lowest state that was found. Their total spin is free to change, which a real flight may be too quick for, and would then cost more. There are no vibrations, which would spread the threshold, and no spin–orbit coupling, which would lower it for a heavy open-shell atom. It isn't the ion energy at which sputtering begins, since an ion passes on only part of its energy, and that has to be turned outwards.", "check_against_measurements": "Three thresholds in r²SCAN were checked against electron-beam damage. A threshold's largest part is the energy to free an atom, which was checked by 24 elements' cohesive energies, without zero-point or spin–orbit terms. In r²SCAN those are a mean of 0.36 eV (6%) off, and the differences between elements 0.51 eV (25%), of which 94% have the right sign. The three thresholds meet the marks that were set beforehand, but those differences miss theirs, of 20%, so a comparison between elemental solids is rough. Cu's own cohesive energy is 3.86 eV, 10.7% over the measured one (Kittel, 2005). Its bonds to other elements weren't checked.", "slab": "Cu₆₀Cl₆, over 66 Å². The slab was cut from the bulk crystal, with 5 atomic layers. The lowest 2 are held at the bulk's places. The modified layer is the lowest, in r²SCAN+rVV10 in our DFT code, of those that learned potentials proposed after 12,209 trial structures. A plasma leaves a layer that is less ordered, and often thicker. Its lattice is r²SCAN+rVV10's, from our DFT code. Its free atoms were relaxed in r²SCAN in VASP, to a largest force of 0.03 eV/Å.", "threshold_in_r²SCAN": {"eV": 7.1, "between_eV": [7.095, 7.485], "found": "where the spare energy vanishes, by interpolation", "the_Cu_leaves_just_above_it_as": "Cu", "ratio_to_the_frozen_removal_energy": 1.55}, "the_kicked_atoms": {"about": "In r²SCAN, before the kick. Bonds are judged by distance, up to 1.25 times the covalent radii's sum, but none is counted between a compound's cations, and only one for an H on a non-metal. Bader's charges scatter by about 0.1 e between like atoms.", "kicked_mass_Da": 63.5, "depth_of_the_Cu_under_the_highest_atom_Å": 1.6, "bonds_to_the_rest_Å": {"Cu–Cu": [2.52, 2.52, 2.52, 2.57, 2.59, 2.6, 2.7, 2.7, 2.71], "Cu–Cl": [2.49, 2.5, 2.51]}, "in_the_way": "Going straight, a kicked Cu would pass 1.91 Å from Cl 61. They're 2.49 Å apart at rest, and their covalent radii sum to 2.34. So it probably has to squeeze past, and the threshold may not be a measure of its bonds alone.", "Bader_charges_e": {"the_kicked_Cu": 0.36, "mean_of_the_atoms_that_hold_it": {"Cl": -0.48, "Cu": 0.16}}}, "frozen_removal_energy": {"about": "The energy to take the kicked atoms far away with every atom frozen, theirs and the slab's, as single points on the r²SCAN structure. The slab and the free atoms are each neutral, and each the lowest that a few starting spins led to. The other methods start from r²SCAN's electronic states, and only rVV10 has long-range dispersion. Nothing relaxes, so it's more than a desorption energy.", "eV": {"r²SCAN": 4.58, "r²SCAN+rVV10": 4.88, "PBEsol": 4.86, "RPBE": 3.31}, "the_methods": "agree that it costs energy", "spread_eV": 1.56, "spread_%_of_r²SCAN's": 34.2, "moments_in_r²SCAN_μB": {"free Cu": 1, "the slab that is left": 0.02}}, "trials_in_r²SCAN": [{"kick_eV": 6.708, "outcome": "the Cu turned back", "after_fs": 239, "steps_calculated": 74, "highest_rise_Å": 4.95, "gained_by_changes_of_spin_state_eV": 0.01, "drift_of_the_total_energy_%_of_the_kick": -1.0}, {"kick_eV": 7.095, "outcome": "Cu comes clear, but would fall back", "after_fs": 251, "steps_calculated": 78, "highest_rise_Å": 5.78, "kinetic_energy_along_the_normal_eV": 0.12, "binding_that_remains_eV": 0.22, "spare_eV": -0.01, "gained_by_changes_of_spin_state_eV": 0.01, "drift_of_the_total_energy_%_of_the_kick": -1.4}, {"kick_eV": 7.485, "outcome": "Cu leaves", "after_fs": 208, "steps_calculated": 70, "highest_rise_Å": 5.89, "kinetic_energy_along_the_normal_eV": 0.59, "binding_that_remains_eV": 0.24, "spare_eV": 0.49, "gained_by_changes_of_spin_state_eV": 0.02, "drift_of_the_total_energy_%_of_the_kick": -1.9}, {"kick_eV": 8.385, "outcome": "Cu leaves", "after_fs": 159, "steps_calculated": 64, "highest_rise_Å": 5.7, "kinetic_energy_along_the_normal_eV": 1.78, "binding_that_remains_eV": 0.25, "spare_eV": 1.61, "gained_by_changes_of_spin_state_eV": 0.04, "drift_of_the_total_energy_%_of_the_kick": -1.0}], "the_slowest_flight_that_left": {"about": "In r²SCAN, after the kick of 7.485 eV. The rise, the kinetic energy and the pull are along the normal, for the centre of mass of the kicked atoms with any ligands that hung on them, less any that have broken away. Their moment is that within the PAW spheres, which hold only part of it.", "columns": ["fs", "rise_Å", "kinetic_energy_eV", "the_cell's_potential_energy_eV", "pull_back_eV_per_Å", "moment_μB"], "rows": [[10.59, 0.5, 7.21, 0.26, 1.13, 0.0], [22.43, 1.04, 6.28, 0.96, 1.87, 0.0], [35.12, 1.58, 5.71, 0.74, 0.28, 0.0], [45.98, 2.03, 5.53, 0.83, 0.62, 0.0], [59.4, 2.56, 4.99, 1.82, 1.38, 0.0], [71.32, 3.01, 4.25, 2.66, 1.72, 0.0], [87.12, 3.54, 3.28, 3.42, 1.97, 0.0], [105.53, 4.08, 2.29, 4.31, 1.74, 0.0], [123.95, 4.52, 1.55, 5.04, 1.45, 0.0], [150.29, 5.03, 0.98, 5.56, 0.88, 0.16], [181.55, 5.52, 0.69, 6.05, 0.37, 0.23]], "hardest_pull_eV_per_Å": 1.98, "at_a_rise_of_Å": 3.63, "as_Cu_comes_clear": {"angle_from_the_normal_deg": 0, "kinetic_energy_of_its_sideways_motion_eV": 0.0, "kinetic_energy_of_the_slab_eV": 0.7, "largest_move_of_an_atom_of_the_slab_Å": 0.6}}, "least_energy_of_a_particle_that_could_give_the_kick": {"about": "By the kinematics of one elastic head-on collision, from the r²SCAN threshold. They hold only for one direct hit from behind the atom, as by an electron that has crossed a thin foil, and aren't thresholds for a plasma's ions.", "an_ion_eV": {"He": 31.8, "Ne": 9.7, "Ar": 7.49, "Kr": 7.24, "Xe": 8.08}, "an_electron_keV": 176.0}, "tests_of_the_method": {"The frozen removal energy in r²SCAN on a shifted 4×4 mesh": {"eV": 4.55, "difference_eV": -0.03, "difference_%": -0.6}}, "structure": {"about": "In Å, with atoms counted from 0.", "cell": [[8.721, 0.0, 0.0], [-4.36, 7.553, 0.0], [0.0, 0.0, 24.1]], "symbols": ["Cu", "Cu", "Cu", "Cu", "Cu", "Cu", "Cu", "Cu", "Cu", "Cu", "Cu", "Cu", "Cu", "Cu", "Cu", "Cu", "Cu", "Cu", "Cu", "Cu", "Cu", "Cu", "Cu", "Cu", "Cu", "Cu", "Cu", "Cu", "Cu", "Cu", "Cu", "Cu", "Cu", "Cu", "Cu", "Cu", "Cu", "Cu", "Cu", "Cu", "Cu", "Cu", "Cu", "Cu", "Cu", "Cu", "Cu", "Cu", "Cu", "Cu", "Cu", "Cu", "Cu", "Cu", "Cu", "Cu", "Cu", "Cu", "Cu", "Cu", "Cl", "Cl", "Cl", "Cl", "Cl", "Cl"], "positions": [[-1.454, 2.518, 2.0], [-1.454, 5.035, 2.0], [-3.634, 6.294, 2.0], [0.727, 1.259, 2.0], [0.727, 3.776, 2.0], [2.907, 0.0, 2.0], [2.907, 2.518, 2.0], [2.907, 5.035, 2.0], [0.727, 6.294, 2.0], [5.087, 1.259, 2.0], [5.087, 3.776, 2.0], [7.267, 0.0, 2.0], [-0.727, 1.259, 4.056], [-0.727, 3.776, 4.056], [-2.907, 5.035, 4.056], [1.454, 0.0, 4.056], [1.454, 2.518, 4.056], [-0.727, 6.294, 4.056], [3.634, 1.259, 4.056], [3.634, 3.776, 4.056], [1.454, 5.035, 4.056], [5.814, 0.0, 4.056], [5.814, 2.518, 4.056], [3.634, 6.294, 4.056], [-0.003, -0.002, 6.099], [-0.007, 2.528, 6.124], [-2.187, 3.772, 6.123], [-2.182, 6.291, 6.098], [2.178, 1.256, 6.098], [0.004, 5.037, 6.13], [4.372, -0.004, 6.123], [4.362, 2.508, 6.12], [2.172, 3.773, 6.127], [2.18, 6.286, 6.129], [6.541, 1.262, 6.124], [4.35, 5.018, 6.116], [-3.664, 6.246, 8.123], [0.713, 1.259, 8.128], [-1.474, 2.528, 8.227], [-1.458, 5.018, 8.162], [2.915, -0.017, 8.129], [0.705, 3.793, 8.248], [0.751, 6.278, 8.252], [5.11, 1.244, 8.231], [2.897, 2.501, 8.174], [2.867, 4.973, 8.243], [7.255, -0.018, 8.166], [5.055, 3.713, 8.225], [-2.924, 5.05, 10.147], [1.437, -0.031, 10.087], [-0.687, 1.217, 10.16], [-0.728, 3.768, 10.343], [-0.783, 6.283, 10.172], [1.454, 2.45, 10.169], [1.447, 5.026, 10.543], [5.812, -0.016, 10.344], [3.585, 1.193, 10.153], [3.62, 3.758, 10.341], [3.647, 6.294, 10.156], [5.809, 2.501, 10.475], [0.186, 6.474, 12.14], [-5.391, 5.369, 12.133], [7.05, 1.041, 12.117], [3.925, 2.15, 12.106], [-2.276, 4.309, 12.113], [0.805, 3.194, 12.137]], "held_atoms": [0, 1, 2, 3, 4, 5, 6, 7, 8, 9, 10, 11, 12, 13, 14, 15, 16, 17, 18, 19, 20, 21, 22, 23], "kicked_atoms": [54], "direction_of_the_kick": [0, 0, 1], "moves_of_over_0.2_Å_by_the_end_of_the_trial_at_7.485_eV": {"Cu 36": [-0.03, 0.0, 0.21], "Cu 40": [0.01, -0.07, 0.19], "Cu 49": [0.0, -0.03, 0.2], "Cu 52": [-0.1, -0.07, 0.58], "Cu 53": [0.06, -0.11, 0.56], "Cu 54": [-0.01, 0.0, 5.89], "Cu 55": [-0.05, -0.2, -0.12], "Cu 57": [-0.15, 0.07, -0.14], "Cu 58": [0.01, 0.07, 0.59], "Cl 60": [-0.11, -0.09, 0.53], "Cl 61": [-0.05, 0.12, 0.53], "Cl 62": [-0.24, -0.06, -0.12], "Cl 63": [0.05, 0.23, -0.13], "Cl 64": [0.15, -0.18, -0.09], "Cl 65": [0.12, -0.04, 0.47]}}, "run_times": ["r²SCAN relaxation in VASP (66 atoms): 2,753 s on 32 vCPUs (AMD EPYC).", "single point in VASP (r²SCAN), 7 runs (65 to 66 atoms): 276 to 1,443 s each on 32 vCPUs (AMD EPYC).", "single points of a free atom or molecule in VASP, in several spin states (r²SCAN) (1 atoms): 79 s on 16 vCPUs (AMD EPYC).", "a leg of a r²SCAN trajectory in VASP, 17 runs (66 atoms): 2,119 to 7,559 s each on 32 vCPUs (AMD EPYC, Intel Xeon).", "single points in VASP (r²SCAN, r²SCAN+rVV10, PBEsol, RPBE), 2 runs (65 to 66 atoms): 411 to 514 s each on 32 vCPUs (AMD EPYC).", "single points of a free atom or molecule in VASP, in several spin states (r²SCAN, r²SCAN+rVV10, PBEsol, RPBE) (1 atoms): 105 s on 16 vCPUs (AMD EPYC).", "r²SCAN single point in VASP, with Bader's charges by critic2 (66 atoms): 382 s on 32 vCPUs (AMD EPYC)."]}